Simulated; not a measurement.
{"series": "Ions by the loss of Cl from HfCp₄₋ₙClₙ, in the gas", "what_changes": "the number of Cp ligands that Cl replaces, n", "about": "These values are gathered from the members' own records, and the series may have further members that aren't given here. A pair of members is compared in the methods that have both. The methods disagree on it if two put it in opposite orders, each by more than any stated margin, and it's otherwise too close to tell if one is within that margin. Signs are counted likewise. A percentage is null where the mean size is within the margin. Agreement between methods doesn't show that they're right.", "quantities": [{"quantity": "the threshold at 0 K of dissociative attachment, with the electron on what is lost, in eV", "methods_and_checks": ["A threshold is the least energy that an electron has to bring for the parts at rest, with no barrier or resonance calculated, and a negative one means that the step gives out energy. Single points in PySCF, in a triple-zeta basis with diffuse functions (quadruple zeta for CCSD(T)), on ωB97X-D3(BJ) structures, with a shared spin–orbit shift and, unless the value is vertical, zero-point energy. A member may never have been made. Each ion has the lowest form that any start reached. Other isomers weren't searched for, and may lie lower. Thresholds of attachment aren't checked against measurements."], "members": [{"member": "e⁻ + HfCp2Cl2 → HfCp2Cl + Cl⁻", "ωB97M-V": 1.08, "PBE0-D3(BJ)": 1.05, "r²SCAN-D4": 1.03, "B2GP-PLYP-D3(BJ)": 1.21}, {"member": "e⁻ + HfCpCl3 → HfCpCl2 + Cl⁻", "ωB97M-V": 1.47, "PBE0-D3(BJ)": 1.47, "r²SCAN-D4": 1.47, "B2GP-PLYP-D3(BJ)": 1.59}, {"member": "e⁻ + HfCl4 → HfCl3 + Cl⁻", "ωB97M-V": 1.64, "PBE0-D3(BJ)": 1.66, "r²SCAN-D4": 1.67, "B2GP-PLYP-D3(BJ)": 1.74, "CCSD(T)": 1.67}], "agreement": {"margin": 0.05, "all methods": {"on_each_member's_sign": {"agree": 3, "disagree": 0}, "on_each_pair's_order": {"agree": 3, "disagree": 0}}, "PBE0-D3(BJ) against ωB97M-V": {"on_each_member's_sign": {"agree": 3, "disagree": 0}, "on_each_pair's_order": {"agree": 3, "disagree": 0}, "mean_difference": -0.00333, "mean_absolute_difference_as_percent_of_the_mean_size": 1.2, "mean_absolute_difference_in_changes_between_members_as_percent_of_their_mean_size": 8.9}, "r²SCAN-D4 against ωB97M-V": {"on_each_member's_sign": {"agree": 3, "disagree": 0}, "on_each_pair's_order": {"agree": 3, "disagree": 0}, "mean_difference": -0.00667, "mean_absolute_difference_as_percent_of_the_mean_size": 1.9, "mean_absolute_difference_in_changes_between_members_as_percent_of_their_mean_size": 14.3}, "B2GP-PLYP-D3(BJ) against ωB97M-V": {"on_each_member's_sign": {"agree": 3, "disagree": 0}, "on_each_pair's_order": {"agree": 3, "disagree": 0}, "mean_difference": 0.117, "mean_absolute_difference_as_percent_of_the_mean_size": 8.4, "mean_absolute_difference_in_changes_between_members_as_percent_of_their_mean_size": 5.4}}}, {"quantity": "the threshold at 0 K of dissociative ionisation, in eV", "methods_and_checks": ["A threshold is the least energy that an electron has to bring for the parts at rest, with no barrier or resonance calculated, and a negative one means that the step gives out energy. Single points in PySCF, in a triple-zeta basis with diffuse functions (quadruple zeta for CCSD(T)), on ωB97X-D3(BJ) structures, with a shared spin–orbit shift and, unless the value is vertical, zero-point energy. A member may never have been made. Each ion has the lowest form that any start reached. Other isomers weren't searched for, and may lie lower. The check that follows covers only the members that are marked as within it. On 16 measured thresholds of dissociative ionisation (of halomethanes, three hydrides and three carbonyls), ωB97M-V is off by a mean of 0.25 eV (2.1%), which passes the limit of 3% that was set beforehand, as do its trends."], "members": [{"member": "e⁻ + HfCp2Cl2 → HfCp2Cl⁺ + Cl + 2 e⁻", "ωB97M-V": 10.55, "PBE0-D3(BJ)": 10.48, "r²SCAN-D4": 10.6, "B2GP-PLYP-D3(BJ)": 10.58}, {"member": "e⁻ + HfCpCl3 → HfCpCl2⁺ + Cl + 2 e⁻", "ωB97M-V": 11.78, "PBE0-D3(BJ)": 11.73, "r²SCAN-D4": 11.85, "B2GP-PLYP-D3(BJ)": 11.82}, {"member": "e⁻ + HfCl4 → HfCl3⁺ + Cl + 2 e⁻", "ωB97M-V": 13.0, "PBE0-D3(BJ)": 12.93, "r²SCAN-D4": 13.02, "B2GP-PLYP-D3(BJ)": 13.01, "CCSD(T)": 13.0}], "agreement": {"margin": 0.05, "all methods": {"on_each_member's_sign": {"agree": 3, "disagree": 0}, "on_each_pair's_order": {"agree": 3, "disagree": 0}}, "PBE0-D3(BJ) against ωB97M-V": {"on_each_member's_sign": {"agree": 3, "disagree": 0}, "on_each_pair's_order": {"agree": 3, "disagree": 0}, "mean_difference": -0.0633, "mean_absolute_difference_as_percent_of_the_mean_size": 0.5, "mean_absolute_difference_in_changes_between_members_as_percent_of_their_mean_size": 0.8}, "r²SCAN-D4 against ωB97M-V": {"on_each_member's_sign": {"agree": 3, "disagree": 0}, "on_each_pair's_order": {"agree": 3, "disagree": 0}, "mean_difference": 0.0467, "mean_absolute_difference_as_percent_of_the_mean_size": 0.4, "mean_absolute_difference_in_changes_between_members_as_percent_of_their_mean_size": 2.0}, "B2GP-PLYP-D3(BJ) against ωB97M-V": {"on_each_member's_sign": {"agree": 3, "disagree": 0}, "on_each_pair's_order": {"agree": 3, "disagree": 0}, "mean_difference": 0.0267, "mean_absolute_difference_as_percent_of_the_mean_size": 0.2, "mean_absolute_difference_in_changes_between_members_as_percent_of_their_mean_size": 1.2}}}, {"quantity": "the threshold at 0 K of dissociative attachment, with the electron on what remains, in eV", "methods_and_checks": ["A threshold is the least energy that an electron has to bring for the parts at rest, with no barrier or resonance calculated, and a negative one means that the step gives out energy. Single points in PySCF, in a triple-zeta basis with diffuse functions (quadruple zeta for CCSD(T)), on ωB97X-D3(BJ) structures, with a shared spin–orbit shift and, unless the value is vertical, zero-point energy. A member may never have been made. Each ion has the lowest form that any start reached. Other isomers weren't searched for, and may lie lower. Thresholds of attachment aren't checked against measurements."], "members": [{"member": "e⁻ + HfCp2Cl2 → HfCp2Cl⁻ + Cl", "ωB97M-V": 4.28, "PBE0-D3(BJ)": 4.18, "r²SCAN-D4": 4.16, "B2GP-PLYP-D3(BJ)": 4.24}, {"member": "e⁻ + HfCpCl3 → HfCpCl2⁻ + Cl", "note": "The methods disagree on the spin of HfCpCl2⁻: the triplet is lower in r²SCAN-D4, by up to 0.02 eV. The relaxed HfCpCl2⁻ is taken as the singlet in every method.", "ωB97M-V": 4.33, "PBE0-D3(BJ)": 4.32, "r²SCAN-D4": 4.37, "B2GP-PLYP-D3(BJ)": 4.33}, {"member": "e⁻ + HfCl4 → HfCl3⁻ + Cl", "ωB97M-V": 3.89, "PBE0-D3(BJ)": 3.98, "r²SCAN-D4": 4.14, "B2GP-PLYP-D3(BJ)": 3.92, "CCSD(T)": 3.75}], "agreement": {"margin": 0.05, "all methods": {"on_each_member's_sign": {"agree": 3, "disagree": 0}, "on_each_pair's_order": {"agree": 1, "disagree": 0, "too_close_to_tell": 2}}, "PBE0-D3(BJ) against ωB97M-V": {"on_each_member's_sign": {"agree": 3, "disagree": 0}, "on_each_pair's_order": {"agree": 2, "disagree": 0, "too_close_to_tell": 1}, "mean_difference": -0.00667, "mean_absolute_difference_as_percent_of_the_mean_size": 1.6, "mean_absolute_difference_in_changes_between_members_as_percent_of_their_mean_size": 43.2}, "r²SCAN-D4 against ωB97M-V": {"on_each_member's_sign": {"agree": 3, "disagree": 0}, "on_each_pair's_order": {"agree": 1, "disagree": 0, "too_close_to_tell": 2}, "mean_difference": 0.0567, "mean_absolute_difference_as_percent_of_the_mean_size": 3.3, "mean_absolute_difference_in_changes_between_members_as_percent_of_their_mean_size": 84.1}, "B2GP-PLYP-D3(BJ) against ωB97M-V": {"on_each_member's_sign": {"agree": 3, "disagree": 0}, "on_each_pair's_order": {"agree": 2, "disagree": 0, "too_close_to_tell": 1}, "mean_difference": -0.00333, "mean_absolute_difference_as_percent_of_the_mean_size": 0.6, "mean_absolute_difference_in_changes_between_members_as_percent_of_their_mean_size": 15.9}}}]}